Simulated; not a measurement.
{"formula": "Cs5GeAs3", "space_group": "Pnma", "property": "lattice thermal conductivity", "of": {"temperature_K": 600}, "method": {"name": "the phonons' Boltzmann equation with three-phonon, four-phonon and isotope scattering, and wave-like tunnelling between branches, on forces from r²SCAN+rVV10", "program": "The DFT code, phono3py 4.13 and FourPhonon 1.3, with our own scripts for the force constants", "known_error": "In our tests near 300 K, some in PBEsol, crystals that were too anharmonic for this method or had imaginary modes came out at 0.3 to 4 times the measured value."}, "notes": ["An element's sites are numbered in the order in which the structure lists them.", "Wavevectors q are in the reciprocal axes of the conventional cell."], "caution": "Some of these results are doubtful; see the notes after them.", "structure": {"cell": {"a": 14.494, "b": 6.025, "c": 15.837}, "sites": [["Cs", "4c", 0.0504, 0.25, 0.1587], ["Cs", "4c", 0.0644, 0.25, 0.4536], ["Cs", "4c", 0.1233, 0.25, 0.6876], ["Cs", "4c", 0.2786, 0.25, 0.2971], ["Cs", "4c", 0.3554, 0.25, 0.5503], ["Ge", "4c", 0.2614, 0.25, 0.9332], ["As", "4c", 0.0999, 0.25, 0.9135], ["As", "4c", 0.3098, 0.25, 0.0752], ["As", "4c", 0.369, 0.25, 0.8198]], "relaxed_in": "r²SCAN+rVV10", "starting_structure": "a measured one from the Crystallography Open Database"}, "values": {"conductivity_W_per_m_K": null}, "ground_state": {"method": "r²SCAN+rVV10", "program": "dft", "energy_above_hull_meV_per_atom": 0, "magnetic_order": "none"}, "notes_on_the_results": {"notes": ["The conductivity isn't settled, since in displacements as large as thermal motion's at 600 K the cubic forces are 35.5% of the harmonic ones, and we trust force constants of the lattice at rest only up to 30%. The fitted force constants give no imaginary phonon.", "Its phonons' widths are on average 12.2% of their frequencies, where we trust this perturbation theory only up to 8%. Without four-phonon scattering, whose calculated rates are unsure once they are so high, the mean width would be 7.9%. The solution itself came to 0.22 W/(m K), as a mean over directions. That and the figures below may be far off, and count as no values. In our tests, crystals that were too anharmonic mostly came out at 0.4 to 0.9 times their measured conductivities, but CuI at 4 times. The force constants were fitted to the forces in 40 randomly displaced supercells, with Born charges found by perturbation theory with r²SCAN.", "By direction, the solution came to 0.21 W/(m K) along a, 0.24 along b and 0.20 along c.", "The heat capacity is 1.07 MJ/(m³ K). In displacements as large as classical thermal motion's, the cubic forces are 35% of the harmonic ones. The strongest bonds set that figure, which says little of a loosely held atom. Over all the modes, most of which carry little heat, the phonons' widths are on average 12.2% of their frequencies, and would be 7.9% without four-phonon scattering. Four-phonon collisions make 22% of the scattering of those that carry the heat.", "Half of the heat is carried by phonons below 18 cm⁻¹, and nine tenths below 72, in a spectrum that reaches 291 and whose widest gap runs from 206 to 270. Half is carried by free paths of over 4.3 nm, in modes that hold 0.63% of the heat capacity. Half is carried by phonons that are faster than 1.1 km/s, and half by those that live longer than 3.3 ps. These medians follow whichever modes still carry the heat, so more scattering can raise them.", "By frequency, in steps of 10 cm⁻¹ from zero, the shares of the heat are 16, 39, 17, 6, 6, 4, 3, 2, 2 and 2%, with 5% above 100. By branch, counted from the lowest at each wavevector, the first 6 carry 23, 21, 7, 10, 6 and 2%, and the other 102 together 32%.", "These are the 8 modes with the largest shares of the heat on this mesh of 135 wavevectors, each with its number of equivalent wavevectors, its frequency, speed and lifetime, and their joint share: branch 4 at q = (1/5, 1/9, 0), ×4, 20 cm⁻¹, 2.3 km/s, 4.1 ps, 3.7%; branch 3 at q = (1/5, 0, 0), ×2, 12 cm⁻¹, 2.3 km/s, 7.8 ps, 2.9%; branch 2 at q = (1/5, 0, 1/3), ×4, 13 cm⁻¹, 1.6 km/s, 5.5 ps, 2.8%; branch 1 at q = (1/5, 0, 0), ×2, 5 cm⁻¹, 1.1 km/s, 30 ps, 2.7%; branch 4 at q = (0, 0, 1/3), ×2, 16 cm⁻¹, 2.2 km/s, 4.1 ps, 2.6%; branch 2 at q = (1/5, 1/9, 1/3), ×8, 15 cm⁻¹, 1.3 km/s, 4.5 ps, 2.5%; branch 5 at q = (1/5, 0, 1/3), ×4, 18 cm⁻¹, 1.8 km/s, 3.7 ps, 2.5%; branch 2 at q = (1/5, 0, 0), ×2, 6 cm⁻¹, 1.4 km/s, 18 ps, 2.5%. The modes nearest Γ also stand for the longer waves that the mesh misses, so their shares, and those of the lowest frequencies, depend on the mesh. The four-phonon rates are sampled at random, so the lifetime and share of a mode that is scattered mostly that way can be far off.", "It would be 12% higher without four-phonon scattering, the same with one isotope of each element, and the same by relaxation times, which treat every collision as resisting the flow. Tunnelling between modes gives 64% of it, or 0.14 W/(m K), which is left out of the shares of the heat above. Our own correction for the longest sound waves, which phono3py's mesh samples poorly, gives 6% of the conductivity. In grains of 100 nm, whose walls scatter every phonon, it is 0.21 W/(m K), or 95% as much. That includes 0.14 W/(m K) of tunnelling, which was calculated again with the walls' scattering added to the modes' widths. Of the heat in those grains, tunnelling aside, half is carried below 18 cm⁻¹ and nine tenths below 75, and the lowest three branches carry 48%. With tunnelling, the conductivity within such a grain is 0.21 W/(m K) along a, 0.24 along b and 0.19 along c. Tunnelling isn't calculated again for the mean values without four-phonon scattering and with one isotope of each element, but is held at 0.14 W/(m K).", "By the fitted force constants, the lowest optical mode at Γ is 16 cm⁻¹, moving the atoms mostly along c, with 64% of its kinetic energy on Cs (19% on Cs4 and 19% on Cs2) and 28% on As (16% on As3); and the lowest mode of the waves that double the cell, at q = (0, 0, 1/2), is 11 cm⁻¹, moving the atoms mostly along a, with 70% of its kinetic energy on Cs (16% on Cs2 and 14% on Cs4) and 23% on As. Under 40 cm⁻¹ the fit can be off by tens of cm⁻¹, and can hide a weak instability. A mode can be low because its atoms are heavy, so these shares needn't show which atom is held most loosely.", "At 600 K its phonons are strongly damped. Heat then also shifts their frequencies, which is left out, and can change the value by a third or more.", "A separate calculation of its harmonic spectrum, by frozen waves, found no imaginary mode at its own wavevectors.", "The remaining notes are on the crystal's structure and ground state.", "At its size, the gap in r²SCAN+rVV10 is typically 20 to 40% too narrow, by our tests, and can be under half the real one."]}, "run_times": {"this_property": ["Drawing of randomly displaced supercells: 2 s on 4 vCPUs (AMD EPYC).", "r²SCAN+rVV10 single point, 44 runs: from 13 s (108 atoms, 1 k-point) to 2.0 min (180 atoms, 4 k-points) on 16 vCPUs (AMD EPYC), summing to 32 min.", "r²SCAN DFPT permittivity and Born charges with their ground state (36 atoms, 20 k-points, further k-points of its own for the field's response): 2.3 min on 16 vCPUs (AMD EPYC).", "phono3py and FourPhonon, phonon Boltzmann transport with three-phonon scattering and randomly sampled four-phonon processes, after a fit of force constants to given forces (36 atoms, 135 three-phonon q-points): 7.5 min on 16 vCPUs (AMD EPYC).", "Together these used 11 vCPU-hours."]}}